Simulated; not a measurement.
{"formula": "CsSrMnCl6", "space_group": "C2", "property": "band gap", "method": {"name": "HSE06, without phonons or spin–orbit coupling", "program": "dft", "known_error": "In our tests on 44 magnetic insulators of 3d metals, HSE06 missed the measured gap, mostly an edge of absorption, by 0.7 eV on average, and was usually too wide."}, "notes": ["The least direct gap is taken within one spin.", "HSE06's band edges were sought on its k-mesh, at points where the ground state's bands lie at or near their edges, and where its own levels pointed to a narrower gap. So a place that symmetry doesn't fix is usually taken from those bands, and is only rough.", "Coordinates of k are in the reciprocal axes of the conventional cell.", "The remaining notes are on the crystal's structure and ground state.", "r²SCAN+U+rVV10 can choose the wrong magnetic order, or give one to a crystal that really has none."], "caution": "The crystal's structure or ground state is in some doubt; see the notes after the results.", "structure": {"cell": {"a": 7.315, "b": 11.084, "c": 7.533, "beta": 94.32}, "sites": [["Cs", "2a", 0, 0, 0], ["Sr", "2b", 0, 0.6809, 0.5], ["Mn", "2b", 0, 0.3162, 0.5], ["Cl", "4c", 0.1537, 0.4627, 0.6702], ["Cl", "4c", 0.1592, 0.1707, 0.6699], ["Cl", "4c", 0.2457, 0.8105, 0.7326]], "relaxed_in": "r²SCAN+U+rVV10 (U = 1.7 eV on Mn)", "starting_structure": "a calculated one from the Alexandria database"}, "values": {"band_gap_eV": 2.04, "gap_type": "indirect, but nearly direct", "valence_top_at": "near k = (0.21, 0, 0.1)", "conduction_bottom_at": "near k = (0.01, 0.59, 0.5)", "least_direct_gap_eV": 2.07, "least_direct_gap_at": "near k = (0, 0.62, 0.5)", "sizes_of_the_largest_moments_within_atomic_spheres_μB": {"Mn": 3.74}}, "ground_state": {"method": "r²SCAN+U+rVV10", "program": "dft", "energy_above_hull_meV_per_atom": 105, "band_gap_eV": 0.93, "magnetic_order": "ferromagnetic", "kind_of_order_is_decided_in_this_method": false}, "notes_on_the_results": {"notes": ["Both edges belong to the majority spin.", "The remaining notes are on the crystal's structure and ground state.", "The magnetic order is undecided, since the lowest states are too close to rank with confidence."]}, "run_times": {"this_property": ["HSE06 single point with band energies (9 atoms, 24 k-points, bands at 8 k-points, spin-polarised): 64 s on 16 vCPUs (Intel Xeon)."]}}